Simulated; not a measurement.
{"formula": "C32H36N2", "space_group": "P-1", "property": "band gap", "method": {"name": "HSE06, without phonons or spin–orbit coupling, but for the values that name the coupling", "program": "dft", "known_error": ""}, "notes": ["HSE06's band edges were sought on its k-mesh, at points where the ground state's bands lie at or near their edges, and where its own levels pointed to a narrower gap. So a place that symmetry doesn't fix is usually taken from those bands, and is only rough.", "Coordinates of k are in the reciprocal axes of the conventional cell."], "values": {"band_gap_eV": 2.13, "gap_type": "indirect", "valence_top_at": "zone-boundary point k = (0, 0, 0.5)", "conduction_bottom_at": "zone-boundary point k = (0.5, 0.5, 0.5)", "least_direct_gap_eV": 2.43, "least_direct_gap_at": "near k = (0.5, 0.27, 0.43)", "band_gap_with_spin_orbit_eV": 2.13}, "structure": {"cell": {"a": 6.036, "b": 8.446, "c": 12.295, "alpha": 83.54, "beta": 79.79, "gamma": 72.39}, "sites": [["C", "2i", 0.0081, 0.0391, 0.3857], ["C", "2i", 0.0139, 0.7761, 0.9516], ["C", "2i", 0.1255, 0.0676, 0.5605], ["C", "2i", 0.1312, 0.1027, 0.4463], ["C", "2i", 0.2123, 0.8056, 0.7568], ["C", "2i", 0.213, 0.1105, 0.0854], ["C", "2i", 0.212, 0.1213, 0.2083], ["C", "2i", 0.2269, 0.8121, 0.8781], ["C", "2i", 0.2319, 0.1463, 0.627], ["C", "2i", 0.2333, 0.5451, 0.3137], ["C", "2i", 0.2962, 0.5545, 0.1993], ["C", "2i", 0.3422, 0.6108, 0.3804], ["C", "2i", 0.3881, 0.2335, 0.5925], ["C", "2i", 0.4167, 0.3086, 0.7809], ["C", "2i", 0.4739, 0.6262, 0.1527], ["C", "2i", 0.4838, 0.3117, 0.6652], ["H", "2i", 0.0223, 0.6455, 0.9454], ["H", "2i", 0.018, 0.7908, 0.0384], ["H", "2i", 0.0947, 0.49, 0.3511], ["H", "2i", 0.1694, 0.1334, 0.715], ["H", "2i", 0.2237, 0.6776, 0.7391], ["H", "2i", 0.2116, 0.2479, 0.2234], ["H", "2i", 0.2277, 0.1874, 0.4049], ["H", "2i", 0.2311, -0.019, 0.0716], ["H", "2i", 0.2082, 0.5063, 0.1468], ["H", "2i", 0.2337, 0.9365, 0.8917], ["H", "2i", 0.2882, 0.6071, 0.4695], ["H", "2i", 0.2796, 0.253, 0.8194], ["H", "2i", 0.359, 0.839, 0.7039], ["H", "2i", 0.3664, 0.1416, 0.0372], ["H", "2i", 0.3699, 0.0339, 0.2351], ["H", "2i", 0.39, 0.7228, 0.8979], ["H", "2i", 0.458, 0.2443, 0.505], ["H", "2i", 0.4727, 0.3687, 0.9364], ["N", "2i", 0.0083, 0.0782, 0.2712]], "relaxed_in": "r²SCAN+rVV10", "starting_structure": "a measured one from the Crystallography Open Database"}, "ground_state": {"method": "r²SCAN+rVV10", "program": "dft", "energy_above_hull_meV_per_atom": 137, "band_gap_eV": 1.55, "magnetic_order": "none"}, "notes_on_the_results": {"notes": ["Spin–orbit coupling doesn't change the gap in r²SCAN on this structure, and so is taken not to change HSE06's.", "The remaining notes are on the crystal's structure and ground state.", "Its volume ends 5% smaller than in the measured structure from which it began. The calculation leaves out thermal and zero-point expansion."]}, "run_times": {"this_property": ["HSE06 single point with band energies (70 atoms, 18 k-points, bands at 8 k-points): 35 s on 32 vCPUs (Intel Xeon).", "r²SCAN single point, 2 runs (70 atoms): 11 s (18 k-points) and 20 s (80 k-points) on 16 vCPUs (Intel Xeon).", "r²SCAN single point with band energies, 3 runs (70 atoms, 18 k-points): from 19 s (bands at 82 k-points) to 33 s (bands at 110 k-points) on 16 vCPUs (Intel Xeon), summing to 83 s.", "r²SCAN+SOC single point with band energies (70 atoms, 18 k-points, with a search for the band edges over many further k-points): 33 s on 16 vCPUs (Intel Xeon).", "Together these used 58 vCPU-minutes.", "Of these, the runs added for a study of the band edges with spin–orbit coupling (methods run: r²SCAN, r²SCAN+SOC) used 39 vCPU-minutes.", "A calculation may also rest on runs that weren't added for it."]}}